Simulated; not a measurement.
{"formula": "CaMnAs2", "space_group": "Fmm2", "property": "magnetic ground state among collinear orders", "method": {"name": "r²SCAN", "program": "dft", "known_error": "On metals of V to Ni other than oxides and halides in our tests, it told rightly whether a magnet has a net moment or is an antiferromagnet in 82 of 96, made strong magnets' net moments 14% too large on average, and gave moments to 13 of 22 that have no magnetic order. Its competing phases and elements may have used any of our builds. Put on one zero, their energies agreed within 0.13 meV per atom in nine of ten, but about one magnetic run in fifty ended in another state."}, "notes": ["The moments are spins alone, and a site's is that within a sphere whose radius is about 0.4 of its atom's shortest bond.", "Plain r²SCAN's moments in the antiferromagnetic metals that we tested were about right where the measured ones are large, but 1 to 2 μB too high where those are about 2 μB or less. Plain r²SCAN also gives moments, small or large, to many metals that have no magnetic order."], "caution": "Some of these results are doubtful; see the notes after them.", "values": {"magnetic_order": "antiferromagnetic", "kind_of_order_is_decided_in_this_method": true, "net_moment_μB_per_formula_unit": 0.0, "site_moments_μB": {"Mn": [3.83, -3.83]}, "list_of_orders": [{"order": "the ground state's order (spins opposed in all of the Mn–Mn pairs at 2.83 Å, all at 2.88 Å and all at 10.68 Å)", "energy_meV_per_magnetic_atom": -471}, {"order": "spins opposed in all of the Mn–Mn pairs at 2.83 Å, all at 2.88 Å and none at 10.68 Å", "energy_meV_per_magnetic_atom": -470}, {"order": "spins opposed in half of the Mn–Mn pairs at 2.83 Å, all at 2.88 Å and all at 10.68 Å", "energy_meV_per_magnetic_atom": -426}, {"order": "spins opposed in all of the Mn–Mn pairs at 2.83 Å, none at 2.88 Å and all at 10.68 Å", "energy_meV_per_magnetic_atom": -360}, {"order": "parallel spins", "energy_meV_per_magnetic_atom": 0}]}, "structure": {"cell": {"a": 5.69, "b": 21.201, "c": 5.63}, "sites": [["Ca", "8c", 0, 0.1094, 0], ["Mn", "8b", 0.25, 0.25, 0.2516], ["As", "8c", 0, 0.1765, 0.5016], ["As", "8d", 0.2171, 0, 0.2728]], "relaxed_in": "r²SCAN", "starting_structure": "a calculated one from the Alexandria database"}, "ground_state": {"method": "r²SCAN", "program": "dft", "energy_above_hull_meV_per_atom": 9}, "notes_on_the_results": {"notes": ["By their coarse meshes of k-points, the list's energies can be several meV off.", "Spins are opposed in all of the Mn–Mn pairs at 2.81 Å and in all at 2.84 Å. The spins form alternating (111) layers, 2.0 Å apart.", "This is the lowest state found from 11 collinear starts. The list's distances and energies, per Mn, are from rougher runs with fewer k-points, on the structure relaxed from parallel spins. With the two compared states relaxed and with the full k-points, this state lies 499 meV per Mn below parallel spins. The list leaves out further states, from −359 up.", "The ground state's bands, in r²SCAN, touch or overlap only slightly, and that functional can close a real gap."]}}